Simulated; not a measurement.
{"formula": "NbV2Si", "space_group": "Cmcm", "property": "relaxed structure and formation energy", "method": {"name": "r²SCAN", "program": "dft", "known_error": "On alloys and other crystals with few anions or none in our tests, it missed measured formation enthalpies by 0.05 eV per atom and volumes by 1.5% on average. Its competing phases and elements may have used any of our builds. Put on one zero, their energies agreed within 0.13 meV per atom in nine of ten, but about one magnetic run in fifty ended in another state."}, "notes": ["A learned potential took the relaxation's first steps, and DFT finished it. No distortion of lower symmetry was looked for, except any that an order of spins or orbitals brings, so the crystal may be unstable against one.", "The hull is built from a list of measured and predicted phases of these elements, in the same method. Most of those were relaxed by a learned potential and then loosely by DFT, which in a few left the potential's cell as it was.", "In our tests the cohesive energies of 22 transition metals missed by 0.4 eV per atom on average, and a compound carries its elements' errors in proportion.", "The states at the Fermi level are averaged over about 0.1 eV.", "The formation energy is relative to bcc Nb, bcc V and diamond Si.", "Our list of phases has no other structure of this formula, so none was compared."], "values": {"formation_energy_eV_per_atom": -0.444, "energy_above_hull_meV_per_atom": 97, "cohesive_energy_eV_per_atom": 5.55, "band_gap_eV": 0.0, "states_at_fermi_level_per_eV_per_atom": 0.57, "unenhanced_sommerfeld_coefficient_mJ_per_K2_per_mol_of_atoms": 1.34, "density_g_per_cm3": 6.34, "volume_Å3_per_atom": 14.59, "magnetic_order": "none", "dimensions_of_bonding": 3, "is_polar": false, "nearest_neighbours_Å": {"V–Si": 2.42, "Nb–Si": 2.61}, "neighbours": {"Nb": "3 Si (2 at 2.61 and 1 at 2.67 Å), 10 V (4 at 2.83, 4 at 2.97 and 2 at 3.31 Å) and 2 Nb at 3.31 Å", "V": "3 Si (2 at 2.42 and 1 at 2.48 Å), 6 V at 2.67 to 3.31 Å and 5 Nb (2 at 2.83, 2 at 2.97 and 1 at 3.31 Å)", "Si": "6 V (4 at 2.42 and 2 at 2.48 Å) and 3 Nb (2 at 2.61 and 1 at 2.67 Å)"}, "shortest_distances_of_other_pairs_Å": {"Si–Si": 3.31}, "lowest_mixture_of_other_formulas": [{"formula": "NbVSi", "space_group": "Pnma", "share_of_atoms": 0.609, "formation_energy_eV_per_atom": -0.712, "structure_is_from": "OQMD"}, {"formula": "V13Si3", "space_group": "Fm-3", "share_of_atoms": 0.25, "formation_energy_eV_per_atom": -0.395, "structure_is_from": "our own calculations"}, {"formula": "NbV2", "space_group": "P6_3/mmc", "share_of_atoms": 0.141, "formation_energy_eV_per_atom": -0.063, "structure_is_by_analogy": true}], "energy_above_that_mixture_meV_per_atom": 97}, "structure": {"cell": {"a": 3.306, "b": 9.382, "c": 7.526}, "sites": [["Nb", "4c", 0, 0.0394, 0.25], ["V", "8f", 0, 0.3543, 0.0504], ["Si", "4c", 0, 0.7548, 0.25]], "relaxed_in": "r²SCAN", "before_relaxation": {"source": "a calculated one from the Alexandria database", "space_group": "Cmcm", "cell": {"a": 3.325, "b": 9.425, "c": 7.558}, "sites": [["Nb", "4c", 0, 0.0398, 0.25], ["V", "8f", 0, 0.3556, 0.0504], ["Si", "4c", 0, 0.7552, 0.25]]}}, "notes_on_the_results": {"notes": ["No lower state came from starting with parallel or opposed spins."]}, "run_times": {"relaxation_and_ground_state": ["The learned potential PET-OMat, first guess at the structure, which DFT may not use (8 atoms): 13 s on 4 vCPUs (Intel Xeon).", "r²SCAN single point, 9 runs (8 atoms): from 12 s (80 k-points, spin-polarised) to 68 s (432 k-points, spin-polarised, light settings) on 4 vCPUs (Intel Xeon), summing to 3.9 min.", "r²SCAN single point, 3 runs (spin-polarised, light settings): from 8 s (8 atoms, 432 k-points) to 28 s (16 atoms, 240 k-points) on 16 vCPUs, summing to 55 s.", "r²SCAN relaxation (8 atoms, 324 k-points, 6 steps): 10 s on 16 vCPUs (Intel Xeon).", "r²SCAN single point with band energies (8 atoms, 432 k-points, bands at 318 k-points): 5 s on 16 vCPUs (AMD EPYC).", "Together these used 35 vCPU-minutes."]}}